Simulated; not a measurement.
{"formula": "BiAlTeO6", "space_group": "P-31c", "property": "phonon spectrum", "method": {"name": "harmonic phonons by finite displacements in r²SCAN", "program": "The DFT code for the forces and phonopy 4.13 for the interpolation, with our own scripts for the force constants and sums", "known_error": "In our tests of r²SCAN on insulators without moments, the highest optical frequency at Γ, without any longitudinal shift, was typically 1.3% from the measured one (91 crystals) and the entropy at 298 K 1.2% (62), with nine in ten within about 6 and 4%, but one soft polar mode was 30% too low."}, "notes": ["The force constants are from frozen waves at 4 distinct wavevectors, on a superlattice that is at least 10 Å across.", "The LO–TO splitting is from Born charges and ε∞ found by perturbation theory with r²SCAN.", "The sums over the modes are given whether or not the crystal survives to each temperature, and leave out anharmonicity and thermal expansion.", "An instability between the calculated wavevectors could be missed, as could a weak one to a uniform strain.", "The Debye temperature is that of a Debye spectrum with the same mean frequency, and can lie far from the usual one, which rests on the sound waves.", "The dispersion's lines are in the reciprocal axes of the conventional cell, and run from Γ up to the wave that doubles the primitive cell. A point with * is interpolated, which is least sure for the lowest branches, and can make a real mode imaginary. At ζ = 0 the longitudinal modes have their shift for that direction.", "The vibrations are calculated without spin–orbit coupling, which can shift them with such heavy atoms.", "The remaining notes are on the crystal's structure and ground state.", "With spin–orbit coupling a gap in r²SCAN is usually too narrow, so it needn't be nearer the real one than the gap without."], "values": {"has_imaginary_modes": false, "highest_frequency_cm-1": 760, "optical_frequencies_at_gamma_cm-1": [77, 77, 104, 104, 106, 106, 112, 139, 153, 222, 222, 235, 237, 254, 254, 261, 313, 313, 317, 341, 341, 350, 360, 385, 385, 437, 437, 455, 455, 458, 458, 520, 530, 530, 546, 546, 560, 560, 582, 609, 609, 617, 620, 629, 661, 661, 700, 700, 712, 719, 760], "frequencies_at_zone_boundary_cm-1": {"M": [51, 70, 77, 80, 89, 94, 101, 102, 130, 151, 160, 187, 203, 212, 236, 241, 260, 264, 286, 298, 307, 307, 323, 327, 347, 352, 378, 397, 398, 442, 468, 483, 485, 491, 498, 519, 530, 549, 559, 574, 591, 597, 612, 632, 637, 639, 653, 654, 660, 665, 722, 725, 726, 736], "A": [51, 51, 51, 51, 85, 85, 108, 108, 108, 108, 171, 171, 237, 237, 238, 238, 238, 238, 311, 311, 330, 330, 330, 330, 357, 357, 412, 412, 412, 412, 456, 456, 456, 456, 540, 540, 540, 540, 577, 577, 577, 577, 584, 584, 619, 619, 686, 686, 686, 686, 716, 716, 759, 759], "L": [75, 75, 79, 79, 84, 84, 102, 102, 143, 143, 174, 174, 211, 211, 239, 239, 268, 268, 296, 296, 303, 303, 333, 333, 348, 348, 388, 388, 420, 420, 478, 478, 487, 487, 505, 505, 537, 537, 580, 580, 592, 592, 618, 618, 625, 625, 641, 641, 682, 682, 721, 721, 731, 731]}, "dispersion_cm-1": {"(ζ, 0, 0)": {"ζ = 0": [0, 0, 0, 77, 77, 104, 104, 106, 112, 139, 147, 153, 222, 224, 235, 237, 254, 254, 261, 313, 315, 317, 341, 341, 350, 360, 385, 422, 437, 437, 455, 458, 458, 468, 520, 530, 546, 546, 560, 560, 582, 609, 609, 617, 620, 629, 631, 661, 700, 700, 712, 719, 749, 760], "ζ = 1/4*": [41, 62, 70, 80, 97, 104, 109, 112, 121, 129, 158, 162, 201, 210, 232, 241, 248, 254, 286, 307, 315, 333, 337, 346, 353, 359, 388, 391, 404, 428, 464, 472, 475, 478, 510, 535, 540, 549, 551, 571, 583, 584, 607, 626, 628, 631, 644, 653, 687, 688, 721, 724, 743, 744], "ζ = 1/2": [51, 70, 77, 80, 89, 94, 101, 102, 130, 151, 160, 187, 203, 212, 236, 241, 260, 264, 286, 298, 307, 307, 323, 327, 347, 352, 378, 397, 398, 442, 468, 483, 485, 491, 498, 519, 530, 549, 559, 574, 591, 597, 612, 632, 637, 639, 653, 654, 660, 665, 722, 725, 726, 736]}, "(ζ, ζ, 0)": {"ζ = 0": [0, 0, 0, 77, 77, 104, 104, 106, 112, 139, 147, 153, 222, 224, 235, 237, 254, 254, 261, 313, 315, 317, 341, 341, 350, 360, 385, 422, 437, 437, 455, 458, 458, 468, 520, 530, 546, 546, 560, 560, 582, 609, 609, 617, 620, 629, 631, 661, 700, 700, 712, 719, 749, 760], "ζ = 1/3*": [74, 74, 79, 84, 84, 84, 131, 131, 158, 161, 165, 165, 208, 208, 215, 222, 262, 262, 286, 286, 304, 304, 342, 347, 347, 372, 390, 400, 407, 407, 463, 463, 495, 495, 495, 498, 534, 550, 578, 578, 585, 606, 606, 622, 625, 625, 647, 647, 681, 681, 716, 723, 729, 729], "ζ = 1/2": [51, 70, 77, 80, 89, 94, 101, 102, 130, 151, 160, 187, 203, 212, 236, 241, 260, 264, 286, 298, 307, 307, 323, 327, 347, 352, 378, 397, 398, 442, 468, 483, 485, 491, 498, 519, 530, 549, 559, 574, 591, 597, 612, 632, 637, 639, 653, 654, 660, 665, 722, 725, 726, 736]}, "(0, 0, ζ)": {"ζ = 0": [0, 0, 0, 77, 77, 104, 104, 106, 106, 139, 153, 170, 222, 222, 236, 237, 254, 254, 310, 313, 313, 317, 341, 341, 350, 360, 385, 385, 437, 437, 455, 455, 458, 458, 530, 530, 546, 546, 560, 560, 582, 587, 609, 609, 617, 620, 661, 661, 700, 700, 712, 719, 757, 760], "ζ = 1/4*": [28, 28, 44, 69, 69, 106, 106, 107, 107, 119, 164, 171, 227, 227, 236, 237, 249, 249, 310, 314, 319, 319, 338, 338, 352, 359, 393, 393, 430, 430, 455, 455, 457, 457, 533, 533, 544, 544, 564, 564, 582, 586, 597, 597, 618, 620, 671, 671, 696, 696, 713, 718, 757, 760], "ζ = 1/2": [51, 51, 51, 51, 85, 85, 108, 108, 108, 108, 171, 171, 237, 237, 238, 238, 238, 238, 311, 311, 330, 330, 330, 330, 357, 357, 412, 412, 412, 412, 456, 456, 456, 456, 540, 540, 540, 540, 577, 577, 577, 577, 584, 584, 619, 619, 686, 686, 686, 686, 716, 716, 759, 759]}}, "density_of_states": {"bin_width_cm-1": 40, "percent_of_modes": [0, 7, 7, 5, 4, 5, 5, 6, 7, 5, 4, 5, 5, 5, 7, 8, 5, 3, 6, 0]}, "mean_frequency_cm-1": 395, "mean_frequency_by_element_cm-1": {"Bi": 93, "Al": 414, "Te": 262, "O": 464}, "debye_temperature_of_the_mean_frequency_K": 757, "widest_gap_cm-1": 13, "branch_groups": [{"branches": 30, "range_cm-1": [0, 442], "kinetic_energy_percent": {"O": 54, "Bi": 20, "Te": 16, "Al": 10}}, {"branches": 24, "range_cm-1": [455, 760], "kinetic_energy_percent": {"O": 83, "Al": 12}}], "zero_point_energy_meV_per_atom": 73.4, "vibrational_free_energy_meV_per_atom": {"50 K": 73, "100 K": 72, "200 K": 63, "298 K": 48, "600 K": -33, "1000 K": -195}, "vibrational_entropy_J_per_K_mol_atoms": {"50 K": 1.5, "100 K": 4.7, "200 K": 11.7, "298 K": 18.1, "600 K": 32.6, "1000 K": 44.7}, "isochoric_heat_capacity_J_per_K_mol_atoms": {"50 K": 3.0, "100 K": 6.9, "200 K": 13.7, "298 K": 18.1, "600 K": 22.8, "1000 K": 24.1}, "isochoric_specific_heat_at_298_K_J_per_g_K": 0.354, "mean_on_site_force_constant_N_per_m": {"Bi": 145, "Al": 307, "Te": 766, "O": 235}, "rms_displacement_along_one_axis_at_298_K_Å": {"Bi": 0.076, "Al": 0.066, "Te": 0.056, "O": 0.079}, "rms_displacement_along_one_axis_at_0_K_Å": {"Bi": 0.032, "Al": 0.044, "Te": 0.028, "O": 0.054}, "rms_displacement_by_axis_at_298_K_Å": {"Bi": {"c": 0.073, "perpendicular to c": 0.077}, "Al": {"c": 0.076, "perpendicular to c": 0.061}, "Te": {"c": 0.063, "perpendicular to c": 0.052}, "O": {"c": 0.084, "perpendicular to c": 0.076}}}, "structure": {"cell": {"a": 5.078, "c": 10.037}, "sites": [["Bi", "2b", 0, 0, 0], ["Al", "2c", "1/3", "2/3", 0.25], ["Te", "2d", "2/3", "1/3", 0.25], ["O", "12i", 0.0024, 0.3749, 0.1447]], "relaxed_in": "r²SCAN", "starting_structure": "a calculated one from the Alexandria database"}, "ground_state": {"method": "r²SCAN", "program": "dft", "energy_above_hull_meV_per_atom": 0, "magnetic_order": "none"}, "notes_on_the_results": {"notes": ["The optical frequencies at Γ are without the shift of the longitudinal modes, which takes none above the highest.", "The zone's boundary is listed only where a wave doubles the cell. The softest mode there has 67% of its kinetic energy on Bi, 19% on Te and 11% on O, and moves the atoms mostly perpendicular to c. Bi moves furthest.", "The remaining notes are on the crystal's structure and ground state.", "Without spin–orbit coupling, a wide gap in r²SCAN of an oxide of Bi is typically within about 10% of the measured edge of absorption."]}, "run_times": {"this_property": ["r²SCAN single point (18 atoms, 96 k-points): 14 s on 4 vCPUs (Intel Xeon).", "r²SCAN single point, 47 runs: from 6 s (18 atoms, 96 k-points) to 31 s (36 atoms, 48 k-points) on 16 vCPUs, summing to 13 min.", "r²SCAN DFPT permittivity and Born charges with their ground state (18 atoms, 48 k-points, further k-points of its own for the field's response): 16 s on 16 vCPUs (AMD EPYC).", "phonopy, phonon spectrum and thermal properties from given force constants (18 atoms): 13 s on 4 vCPUs (Intel Xeon).", "phonopy, phonon density of states from given force constants (18 atoms): 7 s on 4 vCPUs (Intel Xeon).", "phonopy, phonon dispersion from given force constants (18 atoms): 2 s on 4 vCPUs (Intel Xeon).", "Together these used 3.6 vCPU-hours."]}}